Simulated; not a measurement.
{"formula": "GaAs", "space_group": "F-43m", "property": "relaxed structure and ground state", "method": {"name": "rVV10", "program": "VASP 6.6.1", "in_general": "The crystal is relaxed with density functional theory in VASP, a plane-wave PAW code, using rVV10, a nonlocal van der Waals functional, with spin. DFT starts from a learned potential's guess (PET-MAD or PET-OMat) where that lies near the starting structure, and from the starting structure too where the guess goes far. A few collinear magnetic orders are tried wherever a moment survives, and the relaxation keeps the starting symmetry unless such an order lowers it. All this is at 0 K, for perfectly ordered crystals, without zero-point energy, spin–orbit coupling or a Hubbard U. VASP gives the energies, forces and stresses, and our own optimiser moves the atoms and the cell, with the stress corrected for the finite cutoff."}, "structure": {"cell": {"a": 5.783}, "sites": [["Ga", "4a", 0, 0, 0], ["As", "4c", 0.25, 0.25, 0.25]], "relaxed_in": "rVV10", "starting_structure": "a measured one from the Crystallography Open Database", "before_relaxation": {"space_group": "F-43m", "cell": {"a": 5.654}, "sites": [["Ga", "4a", 0, 0, 0], ["As", "4c", 0.25, 0.25, 0.25]]}}, "values": {"volume_Å3_per_atom": 24.18, "density_g_per_cm3": 4.97, "formation_energy_eV_per_atom": -0.319, "band_gap_eV": 0.0, "magnetic_order": "none"}, "measured": ["Measured at an unlisted temperature: a = 5.654 Å (Wyckoff, Crystal Structures, volume 1, 1963; COD 9008845). The relaxed volume is 7.0% larger."], "notes_on_the_results": {"notes": ["Relaxed GaAs: space group F-43m, 2 atoms in the primitive cell, 24.18 Å³ per atom, 4.97 g/cm³", "Neighbours: Ga has 4 As at 2.50 Å [GaAs₄ tetrahedron]. As has 4 Ga at 2.50 Å.", "Formation energy: −0.319 eV per atom, from α-Ga (space group Cmce) and grey As (space group R-3m).", "Magnetism: no moments survive from a start with parallel spins.", "Band gap (rVV10): none, or under 0.05 eV, as the valence and conduction bands touch or nearly do. The density of states at the Fermi level, averaged over about 0.1 eV, is under 0.02 per eV per atom."]}, "run_times": {"this_calculation": ["VASP, rVV10 single point (2 atoms, 5×5×5 k-mesh, spin-polarised, light settings): 10 s on 16 vCPUs (AMD EPYC).", "The learned potential PET-OMat, finite-difference Hessian to precondition DFT's relaxation, 2 runs (2 atoms): 9 to 12 s each on 4 vCPUs (AMD EPYC).", "VASP, rVV10 relaxation, 2 runs (2 atoms, 3 steps): 37 s (13×13×13 k-mesh) and 40 s (1,024 k-points) on 16 vCPUs (AMD EPYC).", "VASP, rVV10 single point with band energies (2 atoms, 1,024 k-points, bands at 357 k-points): 43 s on 16 vCPUs (AMD EPYC).", "Together these used 36 vCPU-minutes."]}}